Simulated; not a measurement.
{"formula": "Y3Co2Zn4", "space_group": "C2/m", "property": "Bader charges", "method": {"name": "r²SCAN, with Bader's analysis of the density", "program": "our DFT code", "known_error": "In our tests on over 100 crystals, our DFT code's and VASP's mean charges of an element differed by 0.01 e in the median, and by about 0.3 e at most, in perchlorates, where our DFT code's match a calculation with all the electrons."}, "notes": ["Sites are numbered by element in the order of the structure's list, and are given only where an element's atoms differ by 0.05 e or more.", "A Bader charge is not an oxidation state: in a salt it's usually smaller, and in an alloy it also counts how the atoms share the space.", "Our own script averages the atoms' charges, and gives any maximum of the density on a bond between two like atoms of a non-metal or metalloid to those atoms.", "Electrons between the atoms, as in an electride, count as an atom's unless the density has a maximum there.", "The remaining notes are on the crystal's structure and ground state.", "r²SCAN puts the magnetic metals Cr, Fe and Co too low in energy beside many of their compounds, so one that has been made can seem unstable, most of all where that element is among its competing phases.", "r²SCAN can give a metal moments that are too large, or that the real one lacks, and can choose the wrong order."], "structure": {"cell": {"a": 10.603, "b": 4.167, "c": 8.398, "beta": 110.76}, "sites": [["Y", "2a", 0, 0, 0], ["Y", "4i", 0.3235, 0, 0.3421], ["Co", "4i", 0.3931, 0, 0.7283], ["Zn", "4i", 0.0495, 0, 0.3832], ["Zn", "4i", 0.2838, 0, 0.9454]], "relaxed_in": "r²SCAN", "starting_structure": "a calculated one from the Alexandria database"}, "values": {"mean_charges_e": {"Y": 1.63, "Co": -0.91, "Zn": -0.77}, "charges_of_unlike_sites_e": {"Zn1": -0.79, "Zn2": -0.74}, "mean_basin_volumes_Å3": {"Y": 16.1, "Co": 20.9, "Zn": 20.8}}, "ground_state": {"method": "r²SCAN", "program": "our DFT code", "energy_above_hull_meV_per_atom": 116, "magnetic_order": "antiferromagnetic"}, "run_times": {"this_property": ["Our DFT code, r²SCAN single point with Bader charges (9 atoms, 576 k-points, spin-polarised): 61 s on 16 vCPUs (AMD EPYC)."]}}